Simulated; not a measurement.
{"formula": "Ni5PdP2", "space_group": "Immm", "property": "orbital make-up of the electronic states", "method": {"name": "r²SCAN, with Löwdin's projections of the states", "program": "our DFT code", "known_error": "In our tests on 61 crystals, our DFT code and VASP agreed within 0.05 eV on a centre and 1 point on a share nine times in ten, but another choice of orbitals often changes a share by 10 to 60% of itself, and typically moves a centre by 0.1 eV, or by 0.3 for an early metal's d and 0.7 for a metal's p."}, "notes": ["Our DFT code projects the states on free atoms' orbitals, made orthogonal by Löwdin's method, and our own script averages over energy, so counts and shares are approximate.", "A shell's centre is the mean energy of the middle 80% of its filled states, over all its element's atoms, and its marks are the means around their 10% and 90% points. Its count includes its share of the bonds, so a formally empty shell has one too.", "Energies are from the Fermi level, and states are counted down to −12 eV, or −17 for P 3p. A shell may have gaps between its marks, so its centre is a mean and needn't be a level. Weight in a distant band can pull a mark far out, and the centre too.", "Densities of states are of both spins, and are converged to about 5%, except beside narrow peaks and in dips. Those at the Fermi level are averaged over about 0.1 eV, so beside a steep edge they take in its tail.", "The rest of the states lies in shells that aren't named, such as most elements' outer s, or in no orbital, as between the atoms. Most metals' empty p shells aren't projected on, so their neighbours' counts and shares take in part of that weight."], "structure": {"cell": {"a": 3.383, "b": 6.499, "c": 8.473}, "sites": [["Ni", "2a", 0, 0, 0], ["Ni", "8l", 0, 0.306, 0.3503], ["Pd", "2d", 0.5, 0, 0.5], ["P", "4i", 0, 0, 0.258]], "relaxed_in": "r²SCAN", "starting_structure": "a calculated one from the Alexandria database"}, "values": {"filled_shells": {"Ni 3d": {"electrons_per_atom": 8.8, "centre_eV": -2.25, "lower_mark_eV": -4.4, "upper_mark_eV": -0.8}, "Pd 4d": {"electrons_per_atom": 9.3, "centre_eV": -2.82, "lower_mark_eV": -4.8, "upper_mark_eV": -1.2}, "P 3p": {"electrons_per_atom": 3.7, "centre_eV": -5.86, "lower_mark_eV": -7.6, "upper_mark_eV": -2.4}}, "states_at_the_fermi_level_per_eV_per_atom": 0.54, "mean_states_per_eV_per_atom_in_ranges_from_the_fermi_level": {"−1.5 to 0 eV": 1.32, "−0.3 to 0 eV": 0.51, "0 to 0.3 eV": 0.52, "0 to 1.5 eV": 0.41}, "shares_at_the_fermi_level_percent": {"Ni 3d": 73, "P 3p": 16, "Pd 4d": 4, "the rest": 8}, "states_at_the_fermi_level_per_eV_per_atom_of_its_element": {"Ni 3d": 0.63, "Pd 4d": 0.17, "P 3p": 0.34}}, "ground_state": {"method": "r²SCAN", "program": "our DFT code", "energy_above_hull_meV_per_atom": 68, "magnetic_order": "none"}, "notes_on_the_results": {"notes": ["Within 1.5 eV of the Fermi level the density of states, per eV and atom and averaged over about 0.1 eV, is highest (2.13) at −1.00 eV. Within 1.5 eV of the Fermi level it is lowest (0.32) at +0.50 eV."]}, "run_times": {"this_property": ["Our DFT code, r²SCAN single point with density of states (8 atoms, 12×12×12 k-mesh, 22×22×22 k-mesh for the density of states): 89 s on 16 vCPUs (Intel Xeon)."]}}